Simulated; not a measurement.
{"formula": "BaSi4O9", "space_group": "P321", "property": "point defect", "of": {"defect": "interstitial H"}, "method": {"name": "r²SCAN supercell at one k-point, searched from several starting structures in PBEsol, corrected for its size, and set against HSE06's band edges", "program": "VASP 6.6.1, with our DFT code for the band edges and the permittivity, and pydefect 0.10.1 for the correction", "known_error": "Hydrogen's levels were 0.07 eV from measured ones on average in eight semiconductors, though in wide gaps it came out deep where a shallow state is also seen; formation energies were 0.5 eV off for Schottky and Frenkel pairs, nearly all in halides, and a like calculation of neutral oxygen vacancies was 0.8 eV off."}, "notes": ["Charges from +1 to −1 were calculated, in a supercell of 126 atoms whose images lie 11.3 Å apart. There, at one mean-value k-point, away from Γ, VASP relaxed eleven defect structures with PBEsol, and then, with r²SCAN, the best at each charge that the defect held. A relaxation stops, often at its first step in the second functional, once it is predicted to gain under 4 meV more in the first or 8 meV in the second, and that gain is counted. One that runs out of steps may have up to 50 meV left. The size correction (after Kumagai and Oba) uses a static permittivity of 8.3 to 9.2 by axis.", "Only its likeliest places were calculated, so a lower one may have been missed. Only the nearest neighbours are listed, so longer bonds may be left out. HSE06 often makes so wide a gap too narrow, by a few tenths of an eV or, in the widest, by over 2 eV, so levels may lie further from one edge or both than is given, and one just inside the true gap may be missed. The edges' error also passes into the formation energies of charged states, and of those with a shallow or localised carrier.", "The remaining notes are on the crystal's structure and ground state.", "The measured crystal that matches it was made under high pressure, and may be only metastable at normal pressure.", "A real form can lie above another if it is made at high pressure or temperature. DFT can also misrank two forms, as r²SCAN puts rutile above anatase, and hcp Co above bcc.", "The gap in r²SCAN is typically 20 to 30% too narrow, by our tests."], "structure": {"cell": {"a": 11.266, "c": 4.487}, "sites": [["Ba", "3e", 0.3343, 0, 0], ["Si", "1a", 0, 0, 0], ["Si", "2d", "1/3", "2/3", 0.9032], ["Si", "3f", 0.8188, 0, 0.5], ["Si", "6g", 0.1477, 0.6649, 0.4125], ["O", "3f", 0.5289, 0, 0.5], ["O", "6g", 0.0713, 0.1491, 0.7657], ["O", "6g", 0.1114, 0.7863, 0.33], ["O", "6g", 0.186, 0.6018, 0.1308], ["O", "6g", 0.2586, 0.7406, 0.6759]], "relaxed_in": "r²SCAN", "starting_structure": "a measured one from the Crystallography Open Database"}, "values": {"host_band_gap_eV": 6.45, "stable_charges": [1, -1], "transition_levels": [{"charges": "+1/-1", "above_valence_band_eV": 4.19, "below_conduction_band_eV": 2.26}], "formation_energy_with_fermi_level_at_valence_band_top_eV": {"+1": -1.56, "0": 3.36, "-1": 6.81}, "formation_energy_with_fermi_level_in_mid_gap_eV": 1.66, "growth_for_these_energies": {"favours_the_defect": "most", "chemical_potentials_from_elements_at_0_K_eV": {"H": -0.71}, "in_equilibrium_with": ["H₂ gas at 1000 K and 1 bar"]}}, "ground_state": {"method": "r²SCAN", "program": "our DFT code", "energy_above_hull_meV_per_atom": 30, "magnetic_order": "none"}, "notes_on_the_results": {"notes": ["Aligned by the mean electrostatic potential, HSE06's valence-band top lies 0.86 eV below r²SCAN's, and its conduction-band bottom 0.31 eV above r²SCAN's, whose gap is 5.29 eV with the supercell's settings. Unless it is said below, a deep level stays put while those edges move, so its depth changes by that edge's shift.", "The level (+1/−1) takes more than one electron at once (negative U), and there the charge 0 lies 0.74 eV higher.", "At a charge of +1, it has 1 O at 0.99 Å. At a charge of −1, it has 1 Si at 1.48 Å.", "H₂ is taken as no richer than at 1000 K and 1 bar, and all else is at 0 K. Steam and hydrogen's other gaseous compounds are counted only as solids at 0 K, so in a crystal that hydrogen reduces easily the true formation energy is higher. With the Fermi level less than 1.56 eV above the valence-band top its energy is below zero, so it would form until it had pushed the Fermi level back.", "The remaining notes are on the crystal's structure and ground state.", "The crystal's relaxation began in space group P3 with 42 atoms in the primitive cell, and ended within 0.03 Å of the higher symmetry of space group P321.", "Another structure of this formula, one from the Materials Project in space group P-6c2, lies 21 meV per atom below the crystal."]}, "run_times": {"this_property": ["Our DFT code, r²SCAN single point (42 atoms, 20 k-points): 67 s on 4 vCPUs (AMD EPYC 7R43).", "Our DFT code, HSE06 single point with band energies (42 atoms, 20 k-points, bands at 1 k-point): 3.0 min on 16 vCPUs (AMD EPYC).", "Our DFT code, r²SCAN single point with band energies (42 atoms, 45 k-points, bands at 4 k-points): 14 s on 16 vCPUs (AMD EPYC).", "Our DFT code, r²SCAN DFPT Γ-point phonons, permittivity and Born charges with their ground state (42 atoms, 20 k-points, further k-points of its own for the field's response): 2.5 min on 16 vCPUs (AMD EPYC).", "pydefect, finite-size charge corrections, 11 runs: 2 to 4 s each on 4 vCPUs (AMD EPYC), summing to 40 s.", "Its runs, timed or not, include those on the perfect crystal, and any on an element, but not those behind its hull of competing phases."]}}